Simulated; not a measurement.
{"formula": "RbO3", "space_group": "P2_1", "property": "Bader charges", "method": {"name": "r²SCAN, with Bader's analysis of the density", "program": "our DFT code", "known_error": "In our tests on over 100 crystals, our DFT code's and VASP's mean charges of an element differed by 0.01 e in the median, and by about 0.3 e at most, in perchlorates, where our DFT code's match a calculation with all the electrons."}, "notes": ["Sites are numbered by element in the order of the structure's list, and are given only where an element's atoms differ by 0.05 e or more.", "A Bader charge is not an oxidation state: in a salt it's usually smaller, and in an alloy it also counts how the atoms share the space.", "Our own script averages the atoms' charges, and gives any maximum of the density on a bond between two like atoms of a non-metal or metalloid to those atoms.", "The remaining notes are on the crystal's structure and ground state.", "r²SCAN can choose the wrong magnetic order, or give one to a crystal that really has none."], "caution": "The crystal's structure or ground state is in some doubt; see the notes after the results.", "values": {"mean_charges_e": {"Rb": 0.89, "O": -0.3}, "charges_of_unlike_sites_e": {"O1": -0.47, "O2": -0.44, "O3": 0.02}, "mean_basin_volumes_Å3": {"Rb": 26.2, "O": 14.7}}, "structure": {"cell": {"a": 4.359, "b": 5.922, "c": 5.533, "beta": 99.9}, "sites": [["Rb", "2a", 0.0545, 0, 0.2285], ["O", "2a", 0.2261, 0.4933, 0.3248], ["O", "2a", 0.4841, 0.1821, 0.9073], ["O", "2a", 0.5139, 0.5338, 0.2759]], "relaxed_in": "r²SCAN", "starting_structure": "a calculated one from the Materials Cloud three-dimensional crystals database, as copied in the data set Massive Atomic Diversity"}, "ground_state": {"method": "r²SCAN", "program": "our DFT code", "energy_above_hull_meV_per_atom": 45, "magnetic_order": "antiferromagnetic"}, "notes_on_the_results": {"notes": ["The remaining notes are on the crystal's structure and ground state.", "Where a spin is spread over several atoms, as here, the gap in r²SCAN was typically about half of HSE06's in our tests."]}, "run_times": {"this_property": ["Our DFT code, r²SCAN single point with Bader charges (8 atoms, 280 k-points, spin-polarised): 37 s on 16 vCPUs (AMD EPYC)."]}}